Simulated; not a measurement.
{"formula": "TlPuH2Cl8", "space_group": "P-1", "property": "refractive index and optical absorption", "method": {"name": "r²SCAN+rVV10 by independent particles, moved to HSE06's gap, without excitons, local fields, phonons or spin–orbit coupling", "program": "dft", "known_error": "We have no test on magnets, and in our tests on 54 other crystals with direct gaps over 1.2 eV, it missed the refractive index measured below the gap by 3% on average."}, "notes": ["Spin–orbit coupling, which is left out, splits a partly filled f shell, and may change the gap and this spectrum markedly.", "The onsets share the error of HSE06's gap. We have no test on such magnets, and in our tests on four magnetic dioxides of actinides HSE06 missed the measured gap by 0.3 eV on average.", "Coordinates of k are in the reciprocal axes of the conventional cell.", "The remaining notes are on the crystal's structure and ground state.", "A partly filled 5f shell has several states in r²SCAN, and a calculation can end in one that is up to 0.1 eV per atom above the lowest, with another gap and another ranking of the magnetic orders.", "r²SCAN puts the filled 5f levels of plutonium too high and the empty ones too low, so the real gap may be much wider than r²SCAN's, as it was by 1.5 to 2 eV in our tests of three dioxides.", "r²SCAN+rVV10 can choose the wrong magnetic order, or give one to a crystal that really has none."], "caution": "Some of these results are doubtful; see the notes after them.", "structure": {"cell": {"a": 6.281, "b": 7.704, "c": 7.112, "alpha": 73.98, "beta": 87.38, "gamma": 81.39}, "sites": [["Tl", "1a", 0, 0, 0], ["Pu", "1g", 0, 0.5, 0.5], ["H", "2i", 0.331, 0.3213, 0.114], ["Cl", "2i", 0.2138, 0.1866, 0.5873], ["Cl", "2i", 0.176, 0.5796, 0.1612], ["Cl", "2i", 0.2808, 0.6246, 0.6358], ["Cl", "2i", 0.4144, 0.1579, 0.1065]], "relaxed_in": "r²SCAN+rVV10", "starting_structure": "a calculated one from the Alexandria database"}, "values": {"refractive_index_at_long_wavelengths": 1.91, "electronic_permittivity": 3.65, "refractive_index_at_589_nm": 2.13, "refractive_index_at_589_nm_by_polarisation": {"at 48° from c": 2.0, "at 43° from a": 2.15, "at 31° from b": 2.22}, "birefringence_at_long_wavelengths": 0.103, "birefringence_at_589_nm": 0.216, "abbe_number": null, "onset_of_direct_absorption_at_1_per_μm_eV": 2.12, "onset_above_band_gap_eV": 0.36, "onset_of_direct_absorption_at_10_per_μm_eV": 2.71, "direct_absorption_at_589_nm_per_μm": 0.8, "efficiency_of_an_ideal_solar_cell_0.5_μm_thick_by_direct_absorption_percent": 16.5}, "ground_state": {"method": "r²SCAN+rVV10", "program": "dft", "energy_above_hull_meV_per_atom": 79, "magnetic_order": "ferromagnetic", "kind_of_order_is_decided_in_this_method": false}, "notes_on_the_results": {"notes": ["Every transition is moved up by 0.90 eV, which makes the least direct gap 1.77 eV, as in HSE06. That is also its band gap, to within 0.02 eV.", "The transition across r²SCAN+rVV10's least direct gap, at the zone-boundary point k = (0.5, 0.5, 0), is forbidden or nearly so: its Kane energy 2|p|²/m is under 0.01 eV. No transition at that point up to 3.0 eV higher has a mean Kane energy of 1 eV.", "Direct absorption that is under 1 per μm, but can still matter in a thick piece, begins at the least direct gap of 1.77 eV.", "Some polarisation reaches 1 per μm at 2.08 eV, and at 2.22 eV all of them do, a spread of 0.14 eV. The first polarisation lies at 50° from b and the last at 49° from b, 86° apart.", "Up to 9 eV, the mean ε₂, smoothed by 0.1 eV, has 5 peaks, of which the lowest in energy and the most prominent are 1.5 at 2.8 eV, 3.9 at 5.0 eV, 2.5 at 6.2 eV and 3.6 at 8.3 eV.", "Light of 589 nm lies above the direct gap, so the index there is the real part of a complex one, which we haven't tested and which can change fast with the wavelength. The mean index rises by 0.1417 from 656 to 486 nm, for an Abbe number of 8.0, which doesn't count, since the crystal absorbs at or near those wavelengths.", "Sunlight (AM1.5G) offers 20.8 mA/cm² above the band gap of 1.76 eV, of which a film 500 nm thick on a mirror, with no reflection at its front, absorbs 12.4. With only the radiative loss of a perfect absorber with that gap, a film's efficiency would be 16.5%. That is as uncertain as the absorption near the edge.", "The shift exceeds the gap that it corrects, so the strength of the absorption near the edge is uncertain. Where that absorption is strong, the index is uncertain too, even at long wavelengths. In a magnet one shift for all transitions is crude, and those within an ion's own shell, which colour many such crystals, are missing. Local fields would lower the index and the absorption most for light polarised perpendicular to its chains. With Tl and Pu, spin–orbit coupling could lower the edge by anything from almost nothing to about 1.2 eV, and no value from this spectrum is corrected for that. If p, d or f levels of Tl and Pu form a band edge, spin–orbit coupling mixes them, which can brighten a weak or forbidden transition, though not one that parity forbids, and can shrink the spread between polarisations. r²SCAN+rVV10 misplaces the f levels of Pu, so the transitions from or to them are unreliable.", "The remaining notes are on the crystal's structure and ground state.", "The ground state's moments on plutonium are the spins alone, without the orbital moments that spin–orbit coupling brings. The real moments on plutonium, and their order, may be quite different, or they may vanish.", "The magnetic order is undecided, since the lowest states are too close to rank with confidence.", "The gap depends on the order: in r²SCAN+rVV10 and on the same k-points, another state, with opposed spins and no net moment, has a gap that is 0.13 eV wider."]}, "run_times": {"this_property": ["HSE06 single point with band energies, 2 runs (12 atoms, 24 k-points, bands at 5 k-points, spin-polarised): 14 to 16 min each on 16 vCPUs (Intel Xeon).", "PBEsol+U single point, 8 runs (12 atoms, 8 k-points, spin-polarised): 14 to 95 s each on 4 vCPUs (Intel Xeon), summing to 3.8 min.", "PBEsol+U search for the lowest filling of the orbitals (12 atoms, 8 k-points, spin-polarised, light settings): 2.1 min on 4 vCPUs (Intel Xeon).", "r²SCAN+rVV10 single point with independent-particle optics, 2 runs (12 atoms, 144 k-points, spin-polarised): 2.2 min (1 k-point for the optics, 31 empty bands) and 12 min (71 empty bands, k·p interpolation between the k-points) on 16 vCPUs (Intel Xeon).", "Together these used 12 vCPU-hours."]}}